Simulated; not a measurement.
{"material": "amorphous SiO₂/largely crystalline HfO₂ with an oxide layer of 75% Ba and 25% Eu", "family": "dipole layers between amorphous silica and largely crystalline hafnia", "design": {"dopant": "Eu", "codopant": "Ba", "share": 75}, "added_cations_1e14_per_cm2": {"Ba": 5.44, "Eu": 1.81}, "method": "Learned potentials made this structure. NEP89 quenched the two films, and PET-MAD relaxed them, and then, with every mass set to 25 u, melted the middle of the stack at 5000 K, held it at 3200 K for 4.5 ps, cooled it to 1400 K in 9 ps and then to 100 K, and relaxed it. r²SCAN in VASP at 420 eV (PAW, Γ point, dipole correction) then relaxed it for up to 12 steps, towards 0.12 eV/Å. Atoms tagged 0 stayed where the potentials put them, and those tagged 2 moved as one body. A threshold shift is the vacuum step of a blank, which is the same stack with a layer of HfO₂, less this stack's. The learned potential is poor for open 4f shells, so it melted Y in place of Eu, and only the DFT relaxation tells the two apart. There Eu is trivalent, with its 4f electrons held in the core, so their levels are left out of the gap. Our DFT code has no PAW file of Eu, Gd or Yb with 4f in the core, so VASP calculated these cells. The undoped ones are our DFT code's.", "check_against_measurements": "This method missed its check: for six elements, differences between mean shifts were 0.32 V off, where 0.25 was allowed and predicting no change gives 0.44. That supports a large change's direction, and not its size. The other quantities are unchecked. No measured shift was compared for Ba. No measured shift was compared for Eu.", "limits": "There is no silicon channel, gate metal or fixed charge, and the layer was put at the interface by hand. The potentials have no explicit long-range electrostatics. PET-MAD's energies favour large dipoles more than r²SCAN's do, so it probably exaggerates differences between layers. The slab's free faces can set its gap. The melt's height is fixed by an assumed volume for each oxide, which the added thickness mostly repeats.", "note": "This is one small glass. Its step scatters from glass to glass by 0.6 to 1.2 V, depending on the layer, so only the mean of many is a prediction. A state's shares are of its weight inside VASP's PAW spheres, and another division would give other shares.", "zero_of_the_shifts": "The blank only adds HfO₂ to HfO₂, which should shift nothing, yet its vacuum step lies 0.26 ± 0.05 V from that of the stack with no layer, for an unknown cause. So the zero of these shifts is unsure by about that much, and those from the blank were mostly more negative than the measured ones.", "threshold_shift_of_all_cells_V": {"mean": -1.198, "standard_error": 0.086, "cells": 127, "mean_from_the_stack_with_no_layer": -0.934}, "r2SCAN": {"vacuum_step_hafnia_less_silica_eV": -0.502, "slab_gap_eV": 3.624, "highest_filled_state_shares": {"O": 0.97, "Si": 0.01, "Hf": 0.0, "Ba": 0.01, "Eu": 0.0}, "lowest_empty_state_shares": {"O": 0.5, "Si": 0.49, "Hf": 0.0, "Ba": 0.01, "Eu": 0.0}, "threshold_shift_V": -1.2, "largest_force_left_eV_per_angstrom": 0.266, "dopants": {"Ba": {"effective_coordination_number": 5.47, "oxygen_bond_angstrom": 2.724, "share_of_its_oxygens_on_Si": 0.57, "share_of_its_oxygens_on_Hf": 0.64}, "Eu": {"effective_coordination_number": 6.1, "oxygen_bond_angstrom": 2.346, "share_of_its_oxygens_on_Si": 0.36, "share_of_its_oxygens_on_Hf": 0.79}}, "Si_O_Si_bridges": 40, "oxygens_on_one_Si": 16, "O_O_bonds": 0}, "structure_from_the_learned_potentials": {"cell_angstrom": [10.5, 10.5, 30.0], "elements": "O O O O O Si Si Si Si O Si Si O O O O O O O O Si Si O O Si Si O O O O Si O O Si Si O O Si O O Si Si Si Si O Si O O O O O O Si Si O O O Si O O O O O Si O O O O O Si O O Hf O Hf Hf Hf Hf O O O O O O O O O O O Hf O O O O O O O O O O O O O O Hf Hf Hf O O O O O Hf Hf Hf O O O O O Hf Hf Hf Hf Hf Hf O Hf O Hf Hf O O O O O Hf Hf O O Hf O O O Ba O O Ba O Ba Eu O O O Eu Ba Ba Ba O O O", "tags": "01101001111001001110010101100011110000111111101110000111000000000011100122111121112121122122212112121221121221212121121212212222112211112122211211111111111111111", "positions_angstrom": [[1.5, 6.109, 8.828], [1.937, 8.075, 11.952], [8.561, 10.083, 14.23], [9.453, 1.032, 5.501], [8.857, 7.708, 15.271], [4.208, 8.184, 6.506], [9.647, 2.476, 6.296], [8.239, 3.092, 16.758], [8.703, 8.489, 13.809], [3.851, 9.384, 10.857], [7.856, 3.088, 9.404], [3.072, 6.487, 8.695], [7.533, 4.379, 8.198], [9.355, 4.867, 12.547], [8.498, 3.562, 5.883], [2.8, 2.696, 7.82], [2.079, 1.604, 10.01], [1.062, 3.896, 11.028], [3.826, 3.068, 11.163], [9.347, 2.106, 7.859], [7.524, 4.675, 6.611], [10.061, 4.649, 11.149], [7.769, 8.031, 7.94], [0.405, 1.104, 14.614], [6.704, 9.218, 7.97], [0.167, 6.952, 9.21], [6.874, 2.738, 17.647], [3.265, 4.152, 5.736], [8.193, 6.123, 6.227], [9.105, 8.671, 5.7], [2.203, 2.709, 11.205], [5.985, 3.057, 12.731], [0.201, 10.323, 11.739], [5.398, 2.526, 11.353], [9.963, 10.041, 6.013], [0.976, 9.902, 5.493], [5.645, 8.907, 6.785], [2.952, 1.328, 8.685], [5.505, 0.856, 11.284], [1.817, 1.973, 12.576], [2.057, 3.855, 15.197], [3.46, 7.872, 11.429], [0.464, 8.774, 11.682], [1.918, 1.187, 14.005], [9.863, 5.928, 10.156], [2.338, 2.895, 6.264], [9.985, 8.085, 12.855], [3.603, 6.776, 10.198], [6.369, 3.1, 10.114], [3.351, 7.867, 7.859], [0.69, 3.065, 6.132], [9.98, 10.101, 7.635], [4.397, 5.188, 6.374], [4.971, 10.284, 10.152], [6.005, 9.239, 9.453], [1.266, 4.037, 16.653], [5.934, 4.643, 6.171], [2.359, 10.478, 6.108], [3.961, 5.355, 7.943], [3.424, 9.337, 5.686], [2.252, 0.192, 7.74], [2.692, 1.472, 5.514], [4.458, 0.77, 8.949], [8.807, 7.499, 6.833], [10.143, 7.243, 7.696], [4.354, 6.725, 5.759], [0.209, 8.299, 10.091], [8.998, 3.652, 10.361], [8.402, 1.387, 9.795], [9.003, 0.622, 8.416], [7.481, 0.161, 7.987], [4.524, 7.411, 12.518], [4.084, 5.056, 24.078], [5.234, 3.305, 24.503], [7.974, 8.41, 20.398], [8.128, 5.066, 20.374], [3.024, 8.538, 20.364], [2.966, 1.711, 20.287], [10.484, 3.315, 24.507], [2.126, 10.387, 20.812], [4.154, 3.405, 20.676], [1.843, 8.29, 18.818], [2.792, 3.313, 24.454], [9.562, 3.91, 19.603], [5.555, 5.056, 22.689], [1.605, 3.323, 20.723], [1.574, 5.342, 18.802], [5.554, 8.558, 22.686], [10.481, 10.314, 24.502], [2.863, 5.846, 17.007], [8.039, 10.312, 24.452], [8.081, 8.562, 22.495], [5.555, 1.56, 22.684], [1.038, 4.487, 14.184], [2.79, 10.31, 24.449], [9.723, 6.737, 17.65], [6.947, 3.347, 20.793], [2.834, 1.565, 22.494], [4.55, 9.156, 19.197], [2.832, 8.564, 22.49], [5.041, 10.496, 16.538], [5.232, 10.308, 24.499], [5.229, 6.806, 24.502], [4.23, 7.215, 17.0], [0.313, 7.095, 19.277], [1.42, 10.315, 22.976], [5.892, 10.369, 18.229], [8.083, 5.061, 22.497], [10.48, 6.811, 24.503], [9.584, 8.899, 19.257], [8.038, 6.815, 24.452], [6.821, 5.118, 18.879], [6.673, 3.309, 22.977], [8.85, 8.523, 17.263], [1.423, 3.315, 22.978], [9.331, 6.705, 20.575], [1.613, 6.813, 20.927], [8.084, 1.564, 22.496], [10.342, 9.699, 16.699], [8.041, 3.312, 24.454], [2.962, 5.076, 20.387], [4.082, 8.558, 24.075], [9.332, 8.561, 24.08], [0.662, 3.426, 18.481], [6.669, 6.808, 22.978], [9.336, 5.061, 24.081], [2.788, 6.813, 24.445], [4.088, 1.558, 24.078], [1.797, 1.829, 18.66], [9.331, 0.66, 15.824], [6.671, 10.31, 22.977], [0.304, 8.564, 22.69], [4.826, 1.465, 19.121], [7.839, 10.411, 17.217], [8.595, 4.58, 16.363], [6.796, 6.827, 20.857], [9.336, 1.564, 24.081], [5.642, 3.43, 19.225], [0.306, 1.567, 22.69], [2.833, 5.058, 22.492], [1.418, 6.812, 22.974], [7.084, 10.19, 20.666], [3.479, 4.623, 15.527], [0.304, 5.062, 22.688], [6.745, 5.891, 11.948], [1.493, 6.854, 16.113], [9.584, 2.289, 17.408], [5.31, 2.585, 15.229], [7.339, 8.002, 13.121], [9.239, 1.661, 12.457], [5.463, 6.859, 18.766], [2.62, 2.338, 14.985], [7.083, 8.336, 18.469], [2.877, 10.436, 14.118], [10.174, 5.788, 15.412], [2.468, 9.443, 16.626], [5.261, 9.25, 14.061], [9.028, 1.306, 20.104], [8.01, 2.199, 15.378], [4.073, 6.753, 20.423], [4.165, 4.794, 18.558]]}, "structure_after_r2SCAN": {"cell_angstrom": [10.5, 10.5, 30.0], "elements": "O O O O O Si Si Si Si O Si Si O O O O O O O O Si Si O O Si Si O O O O Si O O Si Si O O Si O O Si Si Si Si O Si O O O O O O Si Si O O O Si O O O O O Si O O O O O Si O O Hf O Hf Hf Hf Hf O O O O O O O O O O O Hf O O O O O O O O O O O O O O Hf Hf Hf O O O O O Hf Hf Hf O O O O O Hf Hf Hf Hf Hf Hf O Hf O Hf Hf O O O O O Hf Hf O O Hf O O O Ba O O Ba O Ba Eu O O O Eu Ba Ba Ba O O O", "tags": "01101001111001001110010101100011110000111111101110000111000000000011100122111121112121122122212112121221121221212121121212212222112211112122211211111111111111111", "positions_angstrom": [[1.5, 6.109, 8.828], [2.052, 7.934, 11.963], [8.868, 10.06, 14.14], [9.453, 1.032, 5.501], [9.025, 7.666, 15.173], [4.208, 8.184, 6.506], [9.647, 2.476, 6.296], [8.708, 3.151, 16.395], [8.856, 8.464, 13.738], [3.869, 9.33, 10.824], [7.874, 3.092, 9.421], [3.072, 6.487, 8.695], [7.533, 4.379, 8.198], [9.663, 4.979, 12.639], [8.498, 3.562, 5.883], [2.8, 2.696, 7.82], [2.055, 1.581, 9.982], [1.026, 3.805, 10.941], [3.854, 3.093, 11.028], [9.347, 2.106, 7.859], [7.524, 4.675, 6.611], [10.104, 4.653, 11.152], [7.769, 8.031, 7.94], [0.824, 1.075, 14.598], [6.704, 9.218, 7.97], [0.171, 6.936, 9.201], [7.346, 2.815, 17.292], [3.265, 4.152, 5.736], [8.193, 6.123, 6.227], [9.105, 8.671, 5.7], [2.251, 2.71, 11.144], [6.039, 3.155, 12.585], [0.408, 10.228, 11.779], [5.412, 2.533, 11.264], [9.963, 10.041, 6.013], [0.976, 9.902, 5.493], [5.645, 8.907, 6.785], [2.952, 1.328, 8.685], [5.487, 0.869, 11.271], [1.975, 1.9, 12.49], [2.607, 3.892, 14.855], [3.569, 7.81, 11.408], [0.619, 8.68, 11.688], [2.283, 1.143, 13.891], [9.859, 5.882, 10.109], [2.338, 2.895, 6.264], [10.146, 7.958, 12.839], [3.655, 6.732, 10.168], [6.344, 3.012, 9.972], [3.351, 7.867, 7.859], [0.69, 3.065, 6.132], [9.98, 10.101, 7.635], [4.397, 5.188, 6.374], [4.971, 10.279, 10.16], [6.021, 9.246, 9.453], [1.728, 4.107, 16.259], [5.934, 4.643, 6.171], [2.359, 10.478, 6.108], [3.961, 5.355, 7.943], [3.424, 9.337, 5.686], [2.252, 0.192, 7.74], [2.692, 1.472, 5.514], [4.458, 0.77, 8.949], [8.807, 7.499, 6.833], [10.143, 7.243, 7.696], [4.354, 6.725, 5.759], [0.278, 8.254, 10.104], [8.842, 3.73, 10.545], [8.501, 1.396, 9.819], [9.003, 0.622, 8.416], [7.481, 0.161, 7.987], [4.677, 7.303, 12.424], [4.677, 5.018, 23.778], [5.827, 3.267, 24.202], [8.547, 8.355, 20.14], [8.681, 5.02, 20.093], [3.568, 8.474, 20.094], [3.503, 1.715, 20.001], [11.077, 3.277, 24.206], [2.696, 10.355, 20.484], [4.708, 3.391, 20.372], [2.44, 8.155, 18.511], [3.385, 3.275, 24.153], [10.14, 3.921, 19.295], [6.148, 5.019, 22.388], [2.185, 3.293, 20.471], [2.108, 5.304, 18.481], [6.146, 8.52, 22.386], [11.074, 10.276, 24.201], [3.309, 5.924, 16.675], [8.632, 10.274, 24.152], [8.674, 8.524, 22.194], [6.148, 1.522, 22.384], [1.692, 4.503, 13.732], [3.382, 10.272, 24.149], [10.296, 6.709, 17.379], [7.51, 3.311, 20.488], [3.426, 1.527, 22.194], [5.107, 9.104, 19.004], [3.424, 8.526, 22.189], [5.59, 10.441, 16.426], [5.824, 10.271, 24.199], [5.822, 6.769, 24.201], [4.744, 7.243, 16.617], [0.855, 7.03, 19.014], [2.013, 10.277, 22.676], [6.454, 10.338, 18.12], [8.675, 5.023, 22.197], [11.073, 6.773, 24.202], [10.177, 8.838, 19.038], [8.63, 6.777, 24.152], [7.381, 5.079, 18.604], [7.266, 3.271, 22.677], [9.356, 8.42, 17.064], [2.016, 3.277, 22.678], [9.877, 6.648, 20.296], [2.162, 6.763, 20.635], [8.677, 1.526, 22.196], [10.77, 9.619, 16.427], [8.634, 3.274, 24.153], [3.501, 5.029, 20.08], [4.675, 8.52, 23.775], [9.925, 8.524, 23.78], [1.158, 3.451, 18.084], [7.262, 6.771, 22.677], [9.928, 5.023, 23.781], [3.381, 6.776, 24.145], [4.68, 1.52, 23.777], [2.318, 1.873, 18.341], [9.706, 0.621, 15.702], [7.263, 10.272, 22.676], [0.897, 8.526, 22.39], [5.368, 1.451, 18.885], [8.394, 10.468, 17.203], [9.102, 4.608, 15.941], [7.372, 6.78, 20.581], [9.929, 1.526, 23.781], [6.183, 3.434, 18.93], [0.898, 1.53, 22.39], [3.426, 5.021, 22.192], [2.011, 6.775, 22.673], [7.635, 10.148, 20.363], [4.01, 4.639, 15.254], [0.896, 5.025, 22.388], [6.787, 5.818, 11.939], [2.011, 6.891, 15.681], [10.048, 2.351, 17.09], [5.724, 2.303, 15.066], [7.483, 7.995, 13.066], [9.525, 1.607, 12.414], [5.982, 6.818, 18.455], [3.081, 2.332, 14.744], [7.638, 8.307, 18.24], [3.245, 10.387, 14.011], [10.639, 5.805, 14.806], [2.8, 9.701, 16.569], [5.37, 8.674, 14.409], [9.613, 1.264, 19.795], [8.469, 2.175, 15.071], [4.609, 6.7, 20.16], [4.69, 4.783, 18.254]]}, "run_times": ["melt and quench of 2 cells with the learned potential PET-MAD, 64 runs (161 atoms): 1,944 to 5,264 s each on 4 vCPUs (AMD EPYC, Intel Xeon).", "r²SCAN relaxation in VASP, 128 runs (161 atoms): 1,142 to 6,429 s each on 16 vCPUs (AMD EPYC, Intel Xeon).", "HSE06 single point in VASP, 4 runs (161 atoms): 1,401 to 2,580 s each on 16 vCPUs (AMD EPYC)."]}